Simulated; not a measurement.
{"formula": "MgZnSi2P4", "space_group": "I-4", "property": "core-level binding energy in X-ray photoemission", "of": {"line": "Zn 2p3/2"}, "method": {"name": "HSE06 without the valence electrons' spin–orbit coupling, with a core electron taken out of one atom in a supercell of 64 atoms, and the valence electrons relaxed (ΔSCF)", "program": "dft", "known_error": "In our tests without moments, this calculation in HSE06 put 15 measured lines of elements past Ti too low by 0.4 to 2.8 eV, so only differences between one element's crystals should be set against measurements."}, "notes": ["The hole leaves the supercell charged. The DFT code adds 0.22 eV for its periodic images, with the electrons' permittivity of 8.6 to 8.7 that it gives in r²SCAN.", "Counted from the valence band's top, an energy tells as much of that top as of the atom's charge, and a spectrum that is counted from the Fermi level would lie higher.", "The energies are the calculation's own, with no measured line to set their scale. In the supercell, the DFT code's search for a lower state of the electrons was off. Satellites, vibrations and surfaces are left out.", "The remaining notes are on the crystal's structure and ground state.", "The gap in r²SCAN is typically 20 to 30% too narrow, by our tests."], "structure": {"cell": {"a": 5.525, "c": 10.435}, "sites": [["Mg", "2a", 0, 0, 0], ["Zn", "2c", 0, 0.5, 0.25], ["Si", "2b", 0, 0, 0.5], ["Si", "2d", 0, 0.5, 0.75], ["P", "8g", 0.2201, 0.2413, 0.6289]], "relaxed_in": "r²SCAN", "starting_structure": "a calculated one from the Open Quantum Materials Database"}, "values": {"binding_energy_from_the_valence_band_top_eV": 1018.11, "counted_from": "the valence band's top"}, "ground_state": {"method": "r²SCAN", "program": "dft", "energy_above_hull_meV_per_atom": 16, "magnetic_order": "none"}, "notes_on_the_results": {"notes": ["The same calculation in plain r²SCAN gives 1023.72 eV. Part of that difference is the core's own, and alike in all of the element's crystals."]}, "run_times": {"this_property": ["HSE06 single point (8 atoms, 72 k-points): 11 s on 16 vCPUs (AMD EPYC).", "r²SCAN DFPT permittivity and Born charges with their ground state (8 atoms, 128 k-points, 128-point k-mesh for the density and further k-points of its own for the field's response): 13 s on 16 vCPUs (AMD EPYC).", "pydefect, image-charge correction: 2 s on 4 vCPUs (AMD EPYC).", "HSE06 ΔSCF core-level binding energy from a ground state and a spin-polarised core-hole run (64 atoms, 9 k-points): 25 min on 32 vCPUs (Intel Xeon).", "r²SCAN single point (8 atoms, 72 k-points): 3 s on 4 vCPUs (AMD EPYC).", "r²SCAN ΔSCF core-level binding energy from a ground state and a spin-polarised core-hole run (64 atoms, 9 k-points): 74 s on 16 vCPUs (AMD EPYC).", "Together these used 14 vCPU-hours."]}}